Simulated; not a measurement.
{"formula": "Y3Fe5O12", "space_group": "Ia-3d", "property": "relaxed structure and ground state", "method": {"name": "revPBE+D3", "program": "dft", "in_general": "The crystal is relaxed with density functional theory in a plane-wave PAW code, using revPBE+D3, with spin. That is revPBE, a GGA functional, with the D3(BJ) correction for dispersion forces. DFT starts from a learned potential's guess (PET-MAD or PET-OMat) where that lies near the starting structure, and from the starting structure too where the guess goes far. A few collinear magnetic orders are tried wherever a moment survives, and the relaxation keeps the starting symmetry unless such an order lowers it. All this is at 0 K, for perfectly ordered crystals, without zero-point energy, spin–orbit coupling or a Hubbard U."}, "values": {"volume_Å3_per_atom": 11.82, "density_g_per_cm3": 5.18, "formation_energy_eV_per_atom": -2.135, "band_gap_eV": 0.73, "least_direct_gap_eV": 0.81, "magnetic_order": "ferrimagnetic", "net_spin_moment_μB_per_formula_unit": 5.0, "largest_atomic_spin_moment_μB": 3.56}, "structure": {"cell": {"a": 12.365}, "sites": [["Y", "24c", 0.125, 0, 0.25], ["Fe", "16a", 0, 0, 0], ["Fe", "24d", 0.375, 0, 0.25], ["O", "96h", 0.0275, 0.0573, 0.6504]], "relaxed_in": "revPBE+D3", "starting_structure": "a measured one from the Crystallography Open Database", "before_relaxation": {"space_group": "Ia-3d", "cell": {"a": 12.375}, "sites": [["Y", "24c", 0.125, 0, 0.25], ["Fe", "16a", 0, 0, 0], ["Fe", "24d", 0.375, 0, 0.25], ["O", "96h", 0.0269, 0.057, 0.6501]]}}, "measured": ["Measured at an unlisted temperature: a = 12.375 Å (Nakatsuka et al., Acta Crystallographica B, 1995; COD 2101364). The relaxed volume is 0.2% smaller. In the measured cell, the relaxed fractional coordinates put every atom within 0.01 Å of its measured place."], "notes_on_the_results": {"notes": ["Relaxed Y₃Fe₅O₁₂: space group Ia-3d, 80 atoms in the primitive cell, 11.82 Å³ per atom, 5.18 g/cm³", "Neighbours: Y has 8 O (4 at 2.36 and 4 at 2.43 Å). Fe1 has 6 O at 2.02 Å [FeO₆ octahedron, angles 84 to 96°]. Fe2 has 4 O at 1.86 Å [FeO₄ tetrahedron, angles 99 to 115°]. O has 2 Fe at 1.86 and 2.02 Å (126° apart) and 2 Y at 2.36 and 2.43 Å. The shortest Y–Fe distance is 3.09 Å, Fe–Fe 3.46 Å and Y–Y 3.79 Å.", "Formation energy: −2.135 eV per atom, from hcp Y (space group P6_3/mmc), ferromagnetic bcc Fe (space group Im-3m) and O₂ molecules.", "Magnetism: ferrimagnetic, with a net moment of 5.00 μB per formula unit (μ₀M = 0.247 T). Spins are opposed in all of the Fe1–Fe2 pairs at 3.46 Å and in none of the Fe2–Fe2 pairs at 3.79 Å. The moments within atomic spheres, whose radii are about 0.4 of each atom's shortest bond and so grow with it, are Fe1 −3.56, Fe2 3.33, O 0.08 μB.", "This is the lowest state found from 87 collinear starts. On the structure relaxed from parallel spins, rougher runs with fewer k-points give the states these energies in meV per Fe, by the share of pairs that are opposed: this order (all of Fe1–Fe2 at 3.48 Å and none of Fe1–Fe1 at 5.39 Å), −395; 5/6 of Fe1–Fe2 at 3.48 Å and 1/4 of Fe1–Fe1 at 5.39 Å, −348; 3/4 of Fe1–Fe2 at 3.48 Å and 5/8 of Fe1–Fe1 at 5.39 Å, −327; parallel, 0. With each relaxed and with the full k-points, this state lies 417 meV per Fe below parallel spins. The list leaves out further states, from −324 up. In the list, the state at 0 is a metal.", "Band gap (revPBE+D3): 0.73 eV, from the top of the valence bands at Γ in the majority spin to the bottom of the conduction bands at Γ in the other. The least direct gap within one spin is 0.81 eV, at Γ."]}, "run_times": {"this_calculation": ["The learned potential PET-OMat, first guess at the structure, which DFT may not use (80 atoms): 10 s on 4 vCPUs (Intel Xeon).", "revPBE+D3 single point, 91 runs (spin-polarised): from 25 s (80 atoms, 3×3×3 k-mesh, light settings) to 38 min (160 atoms, 16 k-points, light settings) on 16 vCPUs, summing to 4.0 h.", "revPBE+D3 single point (80 atoms, 3×3×3 k-mesh, light settings): 40 s on 4 vCPUs (Intel Xeon).", "revPBE+D3 relaxation, 3 runs (spin-polarised): from 3.9 min (80 atoms, 3×3×3 k-mesh, 6 steps) to 3.8 h (160 atoms, 16 k-points, 9 steps) on 16 vCPUs, summing to 4.0 h.", "revPBE+D3 single point with band energies, 3 runs (80 atoms, 4×4×4 k-mesh, spin-polarised): from 78 s (bands at 2 k-points) to 2.2 min (bands at 22 k-points) on 16 vCPUs (AMD EPYC), summing to 5.6 min.", "s-dftd3, D3 dispersion energies at several volumes (80 atoms): 1 s on 4 vCPUs (AMD EPYC).", "Together these used 129 vCPU-hours."]}}